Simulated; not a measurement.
{"formula": "Ga2SnGeS6", "space_group": "Fdd2", "property": "the gap and the moments in a hybrid functional", "method": {"name": "a hybrid functional, starting from the crystal as relaxed in r²SCAN+rVV10", "program": "dft", "settings": {"hybrid": "r2SCAN0"}, "run_in": "r²SCAN0", "as_run": ["The DFT code calculated the crystal as relaxed in r²SCAN+rVV10, with no atom moved, in r²SCAN0, which has 25% exact exchange at every range, with the rest of exchange and correlation from r²SCAN."], "in_general": "Bands and any moments are made self-consistent in the hybrid from the ground state's magnetic order, with atoms held and without spin–orbit coupling. The less a crystal screens, the more exact exchange it needs. In our tests against 125 nonmagnetic solids' measured gaps, HSE06 was mostly nearer where PBE0 gave under 5 eV, which averaged 0.5 too wide. PBE0 was nearer above. Beyond 6.5 eV both fell short. The DFT code gives the levels and the moments, and our own scripts find the band edges among them."}, "notes": ["The DFT code calculated the crystal as relaxed in r²SCAN+rVV10, with no atom moved, in r²SCAN0, which has 25% exact exchange at every range, with the rest of exchange and correlation from r²SCAN."], "structure": {"cell": {"a": 7.167, "b": 45.27, "c": 11.646}, "sites": [["Ga", "16b", 0.0075, 0.1844, 0], ["Ga", "16b", 0.0268, 0.1336, 0.2306], ["Sn", "16b", 0.04, 0.3256, 0.0976], ["Ge", "8a", 0, 0, 0.3129], ["Ge", "8a", 0, 0, 0.8022], ["S", "16b", -0.0021, 0.0397, 0.2031], ["S", "16b", 0.0135, 0.3695, 0.924], ["S", "16b", -0.0049, 0.1441, 0.8933], ["S", "16b", 0.0074, 0.2544, 0.1773], ["S", "16b", 0.0172, 0.0392, 0.6861], ["S", "16b", 0.0923, 0.1809, 0.1857]], "relaxed_in": "r²SCAN+rVV10", "starting_structure": "a calculated one from the Materials Project"}, "values": {"band_gap_by_r²SCAN0_in_eV": 3.09}, "notes_on_the_results": {"notes": ["Band gap (r²SCAN0): 3.09 eV, direct, at Γ. r²SCAN+rVV10's own gap is 1.51 eV, and direct."]}, "run_times": {"this_calculation": ["r²SCAN0 single point with band energies (40 atoms, 9 k-points, bands at 4 k-points): 1.7 min on 32 vCPUs (AMD EPYC)."]}}